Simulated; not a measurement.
{"material": "amorphous Hf₈₈Mg₁₂ oxide", "family": "amorphous high-κ oxides", "design": {"base": "Hf", "second": "Mg", "second_percent": 12, "third": null, "third_percent": 0, "fourth": null, "fourth_percent": 0, "nitrogen": 0}, "nominal_atomic_percent": {"Hf": 30.56, "Mg": 4.17, "O": 65.28}, "method": "One cell of this glass, which learned potentials quenched from the melt and DFT then relaxed. One cell's values scatter about the glass's. Springs kept the hot anions from pairing. So fast a quench leaves more disorder than a real glass has, and the composition may really crystallise or unmix. VASP then calculated the cells in r²SCAN+rVV10 at one k-point, without spin. A cell counts as relaxed if no force is over 0.15 eV/Å. A learned potential proposes how the ions follow a strain or a field, and directions in which it slides are pinned. That can leave one cell's modulus a fifth too high. The moduli are Voigt's averages, an upper bound. Neighbours are counted within 1.32 times the cation's usual distance to its three nearest anions, and their means are over the cations. The mean bond length averages each kind of bond's median. The formation energy is from the elements' crystals and molecules, whose runs had their own cutoff and k-meshes, with no correction. The electrons' responses are plain r²SCAN's. The spectrum is of independent electrons on a finer mesh, with the empty bands raised by HSE06's shift. Tauc's line is fitted where α is 30,000 to 200,000 per cm, and no gap is given where it ends well below the cells' lowest transitions. The index is at 633 nm, from ε∞ in a finite field, with that spectrum's dispersion.", "check_against_measurements": {"summary": "Against measurements on dense films and bulk glasses of oxides and oxynitrides, this method's mean error, and its root-mean-square error in a change, were: density 1% low and 5% (45 cases); Young's modulus 18% low and 21% (29 cases); index 1% high and 3% (34 cases); dielectric constant κ 3% low and 37% (76 cases); Tauc gap 13% low and 23% (31 cases, and 1 with no value). Over amorphous materials of all sorts, they were 1% high and 2% for 50 bond lengths, and 1% high and 13% for 53 coordination numbers. No formation energy or thermal conductivity was compared.", "properties": {"density": {"bar": "met", "least_change_taken_as_resolved": "12%"}, "Young's modulus": {"bar": "missed, with an error in a change of 21% (23% among films), against a bar of 11% and 64% for predicting no change", "least_change_taken_as_resolved": "26%"}, "refractive index": {"bar": "missed, with an error in a change of 4.1% among films, against a bar of 3.5% and 19% for predicting no change", "least_change_taken_as_resolved": "7%"}, "dielectric constant κ": {"bar": "missed, with an error in a change of 37% (45% among films), against a bar of 15% and 90% for predicting no change", "least_change_taken_as_resolved": "57%"}, "Tauc gap": {"bar": "missed, with an error in a change of 23%, against a bar of 9% and 39% for predicting no change", "least_change_taken_as_resolved": "26%"}, "mean bond length": {"bar": "missed, with an error in a change of 2.7% among films, against a bar of 2% and 22% for predicting no change", "least_change_taken_as_resolved": "4%"}, "mean coordination number": {"bar": "missed, with an error in a change of 13% (15% among films), against a bar of 10% and 69% for predicting no change", "least_change_taken_as_resolved": "17%"}}}, "atoms_in_the_cell": {"Hf": 31, "Mg": 4, "O": 66}, "density_g_per_cm3": 9.176, "youngs_modulus_gpa": 176.814, "mean_coordination": 6.514, "mean_bond_length_angstrom": 2.116, "formation_energy_ev_per_atom": -3.674, "static_dielectric_constant": 18.577, "refractive_index": 2.08, "tauc_gap_ev": 5.438, "bulk_modulus_gpa": 159.102, "shear_modulus_gpa": 67.241, "electronic_dielectric_constant": 4.204, "hse06_gap_between_levels_at_gamma_ev": 5.24, "failures": [], "structure_from_the_learned_potential": {"cubic_cell_side_angstrom": 10.691, "positions_angstrom": {"Hf": [[9.055, 8.388, 2.893], [7.739, 2.53, 10.641], [6.734, 6.155, 2.793], [4.703, 6.688, 10.38], [1.472, 8.639, 4.273], [3.718, 6.586, 6.86], [4.896, 8.821, 2.68], [10.155, 1.945, 7.533], [10.263, 7.651, 7.675], [1.626, 5.752, 10.462], [6.403, 3.63, 8.132], [0.189, 1.173, 3.168], [8.187, 3.213, 3.141], [2.287, 1.212, 5.71], [2.739, 3.23, 3.009], [8.601, 5.607, 5.714], [0.149, 5.346, 2.688], [6.719, 8.45, 5.338], [8.653, 5.63, 0.045], [10.081, 10.345, 10.547], [0.866, 4.379, 5.838], [6.996, 7.033, 8.35], [4.536, 9.645, 7.875], [7.408, 0.233, 8.272], [0.541, 2.719, 0.392], [2.837, 3.597, 8.549], [5.302, 3.602, 5.14], [1.897, 8.834, 9.604], [7.001, 9.11, 0.189], [4.27, 1.079, 10.515], [7.206, 0.85, 5.138]], "Mg": [[5.758, 1.049, 2.486], [9.847, 10.151, 5.545], [3.613, 6.237, 3.868], [5.106, 3.815, 1.159]], "O": [[8.163, 9.667, 4.568], [3.132, 8.181, 8.002], [0.148, 7.349, 3.297], [1.142, 2.624, 4.411], [4.257, 2.08, 1.709], [7.974, 2.227, 8.571], [7.204, 5.173, 7.097], [6.606, 2.461, 6.356], [5.664, 2.646, 10.209], [7.247, 4.491, 9.739], [1.075, 9.651, 0.511], [3.038, 8.293, 2.964], [2.707, 2.177, 9.978], [10.1, 1.094, 1.258], [1.885, 0.012, 4.15], [10.488, 6.053, 6.402], [9.742, 4.713, 4.291], [8.659, 6.312, 2.072], [7.106, 4.661, 4.32], [3.673, 2.492, 4.747], [0.012, 9.38, 8.78], [10.596, 1.463, 9.46], [8.212, 7.575, 6.684], [3.294, 10.266, 9.506], [1.048, 4.104, 9.509], [1.692, 4.413, 1.494], [3.518, 0.051, 6.639], [4.519, 3.4, 7.453], [7.905, 0.334, 10.319], [9.776, 3.634, 6.604], [9.0, 8.942, 0.898], [7.034, 4.41, 1.65], [2.721, 7.408, 5.345], [6.972, 8.369, 2.194], [10.388, 9.866, 3.457], [9.393, 3.668, 10.657], [6.991, 6.956, 10.536], [5.046, 6.752, 1.68], [5.524, 7.902, 6.916], [1.667, 1.857, 1.938], [7.734, 9.006, 8.863], [4.43, 4.458, 3.019], [7.996, 7.083, 4.302], [5.689, 10.225, 3.948], [5.351, 10.231, 1.104], [3.601, 4.897, 10.241], [4.588, 5.402, 5.5], [5.53, 0.485, 8.895], [2.314, 5.168, 7.197], [0.428, 0.711, 6.314], [10.098, 3.367, 2.293], [10.614, 6.052, 0.724], [1.583, 2.743, 7.116], [8.966, 1.607, 4.185], [6.358, 2.229, 3.917], [7.475, 1.842, 1.784], [8.699, 0.604, 6.739], [2.86, 7.418, 0.067], [0.256, 8.633, 5.982], [5.374, 8.467, 9.611], [0.988, 6.992, 8.968], [6.37, 10.214, 6.575], [5.453, 7.43, 4.103], [1.809, 5.045, 3.994], [5.196, 5.954, 8.516], [8.981, 6.544, 8.946]]}}, "structure_relaxed_by_dft": {"cubic_cell_side_angstrom": 10.656, "positions_angstrom": {"Hf": [[9.016, 8.354, 2.892], [7.742, 2.522, 10.623], [6.693, 6.123, 2.795], [4.677, 6.671, 10.337], [1.457, 8.623, 4.251], [3.701, 6.567, 6.837], [4.868, 8.789, 2.666], [10.12, 1.951, 7.501], [10.214, 7.638, 7.644], [1.615, 5.739, 10.418], [6.379, 3.585, 8.131], [0.18, 1.192, 3.155], [8.164, 3.209, 3.147], [2.283, 1.218, 5.682], [2.744, 3.232, 2.99], [8.57, 5.572, 5.713], [0.136, 5.332, 2.671], [6.693, 8.405, 5.324], [8.637, 5.619, 0.047], [10.048, 10.304, 10.516], [0.859, 4.377, 5.808], [6.969, 6.988, 8.327], [4.538, 9.616, 7.853], [7.401, 0.223, 8.242], [0.569, 2.693, 0.377], [2.819, 3.58, 8.517], [5.291, 3.59, 5.159], [1.888, 8.811, 9.565], [6.982, 9.075, 0.197], [4.271, 1.072, 10.48], [7.178, 0.837, 5.117]], "Mg": [[5.738, 1.05, 2.486], [9.811, 10.132, 5.501], [3.582, 6.236, 3.861], [5.09, 3.811, 1.145]], "O": [[8.131, 9.626, 4.55], [3.137, 8.15, 7.994], [0.134, 7.323, 3.295], [1.147, 2.63, 4.391], [4.249, 2.085, 1.702], [7.981, 2.217, 8.556], [7.154, 5.135, 7.076], [6.591, 2.424, 6.36], [5.658, 2.649, 10.164], [7.243, 4.481, 9.704], [1.084, 9.627, 0.522], [3.015, 8.225, 2.949], [2.687, 2.166, 9.951], [10.069, 1.101, 1.238], [1.895, 0.015, 4.125], [10.456, 6.043, 6.375], [9.701, 4.694, 4.274], [8.626, 6.268, 2.081], [7.078, 4.638, 4.325], [3.666, 2.491, 4.725], [0.016, 9.367, 8.743], [10.571, 1.448, 9.419], [8.182, 7.535, 6.662], [3.302, 10.234, 9.485], [1.031, 4.097, 9.455], [1.679, 4.405, 1.476], [3.496, 0.048, 6.627], [4.495, 3.382, 7.4], [7.884, 0.321, 10.292], [9.72, 3.638, 6.575], [8.972, 8.9, 0.905], [7.011, 4.376, 1.645], [2.695, 7.402, 5.342], [6.935, 8.337, 2.193], [10.346, 9.846, 3.439], [9.386, 3.669, 10.653], [6.97, 6.926, 10.502], [5.029, 6.74, 1.66], [5.5, 7.861, 6.893], [1.681, 1.85, 1.93], [7.726, 8.96, 8.831], [4.424, 4.471, 2.988], [7.953, 7.05, 4.288], [5.664, 10.19, 3.939], [5.325, 10.203, 1.095], [3.583, 4.87, 10.189], [4.553, 5.386, 5.468], [5.524, 0.507, 8.859], [2.303, 5.144, 7.173], [0.414, 0.724, 6.255], [10.081, 3.33, 2.314], [10.579, 6.068, 0.716], [1.557, 2.735, 7.087], [8.936, 1.592, 4.176], [6.332, 2.23, 3.912], [7.458, 1.815, 1.789], [8.675, 0.597, 6.711], [2.844, 7.394, 0.064], [0.24, 8.614, 5.956], [5.37, 8.44, 9.576], [0.983, 6.976, 8.922], [6.348, 10.167, 6.567], [5.418, 7.403, 4.087], [1.799, 5.047, 3.979], [5.168, 5.917, 8.484], [8.954, 6.506, 8.907]]}}, "run_times": ["melt and quench on the learned potential PET-MAD-S 1.6 (with VASP's single points, to correct its pressure), 6 runs (98 to 101 atoms): 4,828 to 11,473 s each on 4 vCPUs (AMD EPYC).", "r²SCAN+rVV10 relaxation in VASP, 6 runs (98 to 101 atoms): 260 to 1,437 s each on 16 vCPUs (AMD EPYC, Intel Xeon).", "r²SCAN response to a field in VASP, 4 runs (98 to 101 atoms): 741 to 1,933 s each on 16 vCPUs (AMD EPYC, Intel Xeon).", "r²SCAN+rVV10 force constants in VASP, 4 runs (98 to 101 atoms): 508 to 919 s each on 16 vCPUs (AMD EPYC).", "r²SCAN+rVV10 elastic constants in VASP, 6 runs (98 to 101 atoms): 874 to 1,137 s each on 16 vCPUs (AMD EPYC, Intel Xeon).", "HSE06 levels in VASP, 4 runs (98 to 101 atoms): 220 to 315 s each on 16 vCPUs (AMD EPYC).", "r²SCAN optical spectrum in VASP, 4 runs (98 to 101 atoms): 476 to 758 s each on 16 vCPUs (AMD EPYC)."]}